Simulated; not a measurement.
{"title": "Ta dissolved in HfB₂", "series": ["Guests in HfB₂, between the sites", "Guests in HfB₂, on the Hf site", "Ta in conducting borides, oxides and phosphides, between the sites", "Ta in conducting borides, oxides and phosphides, on a metal's site"], "method": "Plane-wave PAW DFT in our DFT code, in a neutral periodic cell of the ideal crystal, of fixed size, at 0 K, with no zero-point energy or spin–orbit coupling. The learned potential PET-OMat-S 1.0 proposed starting structures, and gives none of the values. r²SCAN relaxed them with quicker settings: a 2×2×2 k-mesh, a smearing of 0.2 eV, coarser grids, larger cores for a host's late metals, and plane waves that fade out around 390 eV. r²SCAN's energies are single points at those structures, on a 5×5×5 mesh (interpolated from a coarser one) with that cutoff at 390 eV and a search for lower electronic and magnetic states, and are extrapolated from a smearing of 0.1 eV to none. PBEsol, RPBE and optB86b-vdW gave single points on the coarse mesh, with spin only where r²SCAN has moments and with those structures stretched to each one's own lattice, and take r²SCAN's correction for the mesh. Tantalum has 13 valence electrons.", "definitions": "A solution energy is that of putting one guest atom in the crystal, and is positive where that costs energy. The guest comes from body-centred cubic Ta. A removed host atom goes to a reservoir at either of two limits. Each is where the host meets that pure element (hexagonal close-packed Hf; α-rhombohedral B) or, if that comes first, where the other element's vacancies cost nothing. Each method has its own limits, which are named as in r²SCAN. These are outer bounds, which ignore antisites, the host's other compounds and any that the guest would form. A relaxation volume is by how much the defect would swell the crystal at a fixed shape (which the bulk modulus also assumes), from the cell's pressure. The strain energy is roughly what that swelling would take off the solution energy, and hasn't been taken off. A route's highest saddle includes the making of any vacancy, and so is its activation energy in equilibrium, along its easiest direction. Routes and sites that aren't listed aren't compared, and may be lower.", "known_errors": "These solution energies haven't been checked against measurements. Interstitials' barriers in compounds haven't been checked against measurements. In compounds, activation energies were on average 51% off the measured ones, and 9 of 10 were too high. That misses our mark for the values. In tests, a final mesh 1.6 times as dense moved 9 solution energies by 0.03 eV on average (0.9% of their size, and 0.06 eV at most). Cells of twice the size moved 15 solution energies by 0.05 eV on average (1.4% of their size, and 0.19 eV at most). VASP in our DFT code's place moved 9 solution energies by 0.01 eV on average (0.3% of their size, and 0.03 eV at most).", "doubts": ["Some of these results are doubtful; see the notes after them."], "host": {"name": "HfB₂", "structure": "AlB₂ type", "space_group": "P6/mmm (191)", "r²SCAN lattice constants, Å": [3.137, 3.137, 3.479], "r²SCAN bulk modulus, GPa": 258, "supercell": "192 sites, at least 12.55 Å from their images", "formation energy, eV per atom": {"r²SCAN": -1.07, "PBEsol": -1.08, "RPBE": -0.98, "optB86b-vdW": -1.04}, "r²SCAN mean Bader charges, e": {"Hf": 1.7, "B": -0.85}, "r²SCAN chemical potentials, in eV from the pure elements'": {"Hf-rich": {"Hf": 0.0, "B": -1.6}, "B-rich": {"Hf": -3.21, "B": 0.0}}}, "sites": {"on the Hf site": {"solution energy, eV": {"against pure Hf": {"r²SCAN": 1.02, "PBEsol": 0.93, "RPBE": 0.89, "optB86b-vdW": 0.97}, "Hf-rich": {"r²SCAN": 1.02, "PBEsol": 0.93, "RPBE": 0.89, "optB86b-vdW": 0.97}, "B-rich": {"r²SCAN": -2.19, "PBEsol": -2.31, "RPBE": -2.04, "optB86b-vdW": -2.15}}, "agreement": "r²SCAN, PBEsol, RPBE and optB86b-vdW put its value against pure Hf from 0.89 to 1.02 eV, a spread of 13% of r²SCAN's value.", "in r²SCAN": {"guest's nearest atoms' distances, Å": {"B": [2.5, 2.5, 2.5, 2.5, 2.5, 2.5, 2.5, 2.5, 2.5, 2.5, 2.5, 2.5], "Hf": [3.13, 3.13, 3.13, 3.13, 3.13, 3.13]}, "guest's Bader charge, e": 1.46, "guest's Bader volume, Å³": 12.4, "guest's moment, μB": 0.0, "relaxation volume, Å³": -2.7, "those distances in the perfect crystal, Å": {"B": [2.51, 2.51, 2.51, 2.51, 2.51, 2.51, 2.51, 2.51, 2.51, 2.51, 2.51, 2.51], "Hf": [3.14, 3.14, 3.14, 3.14, 3.14, 3.14]}, "guest's distance from the site, Å": 0.0, "largest move of a host atom, Å": 0.01, "strain energy of the fixed cell, eV": 0.0, "atoms around the guest (x y z from it, Å)": "B 0.00 1.80 -1.73; B 1.56 -0.90 -1.73; B -1.56 0.90 -1.73; B 0.00 -1.80 -1.73; B 0.00 1.80 1.73; B -1.56 0.90 1.73; B 0.00 -1.80 1.73; B 1.56 -0.90 1.73; B 1.56 0.90 -1.73; B -1.56 -0.90 -1.73; B 1.56 0.90 1.73; B -1.56 -0.90 1.73; Hf 1.57 2.71 0.00; Hf -3.13 0.00 0.00; Hf 3.13 0.00 0.00; Hf -1.56 -2.71 0.00; Hf -1.57 2.71 0.00; Hf 1.57 -2.71 0.00; Hf 0.00 0.00 -3.47; Hf 0.00 0.00 3.47"}}, "added, as an interstitial": {"solution energy, eV": {"r²SCAN": 14.63, "PBEsol": 14.6, "RPBE": 13.91, "optB86b-vdW": 14.24}, "agreement": "r²SCAN, PBEsol, RPBE and optB86b-vdW put it from 13.91 to 14.63 eV, a spread of 5% of r²SCAN's value.", "in r²SCAN": {"form": "The guest is on a site of B, 0.49 Å from its centre. Empty or shared site: B (2.8 Å from the guest). An atom of B (2.2 Å from the guest) lies off the sites, 1.51 Å from an atom of B. An atom of B (3.2 Å from the guest) lies off the sites, 1.51 Å from an atom of B.", "guest's nearest atoms' distances, Å": {"B": [2.0, 2.21, 2.22, 2.24], "Hf": [2.51, 2.58]}, "guest's moment, μB": 0.0, "relaxation volume, Å³": 33.4, "atoms around the guest (x y z from it, Å)": "B -1.70 0.82 -0.66; B 2.08 0.72 -0.19; B -2.13 -0.57 0.21; B 0.39 -2.20 -0.16; Hf 0.51 1.70 1.77; Hf -1.12 -1.39 1.87; Hf 0.36 1.62 -2.07; Hf -1.27 -1.18 -2.05; B -1.19 2.45 -0.23; Hf 1.99 -1.18 1.56; Hf 1.92 -1.15 -1.92; B 1.97 2.49 -0.20; B -3.17 0.17 -0.60; B -1.17 -3.08 -0.17; B 0.38 3.35 -0.20; B 0.42 -0.26 3.35; Hf -2.71 1.50 1.50; B -2.70 -2.18 -0.15", "strain energy of the fixed cell, eV": 0.47}}}, "compared": {"Hf-rich": {"lowest of these sites": {"r²SCAN": "Hf site", "PBEsol": "Hf site", "RPBE": "Hf site", "optB86b-vdW": "Hf site"}, "each route's highest saddle over the guest on its lowest site, eV": {"as an interstitial": {"r²SCAN": 15.42, "PBEsol": 15.33, "RPBE": 14.7, "optB86b-vdW": 15.0}, "by Hf vacancies": {"r²SCAN": 11.61, "PBEsol": 12.22, "RPBE": 11.02, "optB86b-vdW": 11.61}}, "lowest of these routes": {"r²SCAN": "by Hf vacancies", "PBEsol": "by Hf vacancies", "RPBE": "by Hf vacancies", "optB86b-vdW": "by Hf vacancies"}}, "B-rich": {"lowest of these sites": {"r²SCAN": "Hf site", "PBEsol": "Hf site", "RPBE": "Hf site", "optB86b-vdW": "Hf site"}, "each route's highest saddle over the guest on its lowest site, eV": {"as an interstitial": {"r²SCAN": 18.63, "PBEsol": 18.56, "RPBE": 17.63, "optB86b-vdW": 18.13}, "by Hf vacancies": {"r²SCAN": 8.4, "PBEsol": 8.98, "RPBE": 8.09, "optB86b-vdW": 8.48}}, "lowest of these routes": {"r²SCAN": "by Hf vacancies", "PBEsol": "by Hf vacancies", "RPBE": "by Hf vacancies", "optB86b-vdW": "by Hf vacancies"}}}, "notes_on_the_results": {"doubts": ["The route as an interstitial has doubts, which its own record lists.", "The route by Hf vacancies has doubts, which its own record lists."]}, "run_times": ["r²SCAN relaxation of the perfect supercell, in our DFT code (192 atoms): 156 s on 16 vCPUs (AMD EPYC).", "r²SCAN single points at the full cutoff, on the fine mesh with a search for lower electronic states, and on the coarse mesh, in our DFT code (192 atoms): 618 s on 32 vCPUs (AMD EPYC).", "single points in PBEsol, RPBE, optB86b-vdW, in our DFT code (192 atoms): 311 s on 8 vCPUs (AMD EPYC).", "relaxations of a reference crystal or molecule in each functional, in our DFT code, 8 runs (1 to 36 atoms): 5 to 49 s each on 8 vCPUs (AMD EPYC).", "a search for single sites' forms with the learned potential PET-OMat-S 1.0, which only proposes structures (192 atoms): 142 s on 4 vCPUs (AMD EPYC).", "r²SCAN relaxations of one site, in our DFT code (192 atoms): 586 s on 8 vCPUs (Intel Xeon 6975P-C).", "r²SCAN single points at the full cutoff, on the fine mesh with a search for lower electronic states, and on the coarse mesh, in our DFT code, 7 runs (192 to 193 atoms): 42 to 53 s each on one H100.", "single points in PBEsol, RPBE, optB86b-vdW, in our DFT code, 2 runs (192 to 193 atoms): 14 to 49 s each on one H100.", "a search for forms and paths with the learned potential PET-OMat-S 1.0, which only proposes structures (193 atoms): 2,976 s on 8 vCPUs (AMD EPYC).", "a stretch of the search for the lowest path, which is many r²SCAN relaxations and elastic bands, in our DFT code (193 atoms): 1,917 s on one H100."]}